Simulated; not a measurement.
{"series": "B in diamond", "what_changes": "the dopant's concentration, and with it the shape of its ordered array", "about": "These values are gathered from the members' own records, and the series may have further members that aren't given here. A pair of members is compared in the methods that have both. The methods disagree on it if two put it in opposite orders, each by more than any stated margin, and it's otherwise too close to tell if one is within that margin. Signs are counted likewise. A percentage is null where the mean size is within the margin. Agreement between methods doesn't show that they're right.", "quantities": [{"quantity": "free electrons for each dopant, with holes negative", "methods_and_checks": ["Plane-wave PAW calculations in VASP 6.6.1 (our patched build) of ordered supercells with the undoped lattice, on r²SCAN's structures (with rVV10 in a layered host), with no spin–orbit coupling. Our own script unfolds their bands onto the host's."], "members": [{"member": "0.781% of the C sites (1.4×10²¹ cm⁻³)", "HSE06": -1.0, "r²SCAN": -1.0, "TASK": -1.0, "LAK": -1.0}, {"member": "1.56% of the C sites (2.8×10²¹ cm⁻³)", "HSE06": -1.0, "r²SCAN": -1.0, "TASK": -1.0, "LAK": -1.0}, {"member": "3.12% of the C sites (5.5×10²¹ cm⁻³)", "note": "In HSE06, r²SCAN, TASK and LAK its effect on the Fermi level is uncertain.", "HSE06": -1.0, "r²SCAN": -1.0, "TASK": -1.0, "LAK": -1.0}], "agreement": {"margin": 0.15, "all methods": {"on_each_member's_sign": {"agree": 3, "disagree": 0}, "on_each_pair's_order": {"agree": 0, "disagree": 0, "too_close_to_tell": 3}}, "r²SCAN against HSE06": {"on_each_member's_sign": {"agree": 3, "disagree": 0}, "on_each_pair's_order": {"agree": 0, "disagree": 0, "too_close_to_tell": 3}, "mean_difference": 0.0, "mean_absolute_difference_as_percent_of_the_mean_size": 0.0, "mean_absolute_difference_in_changes_between_members_as_percent_of_their_mean_size": null}, "TASK against HSE06": {"on_each_member's_sign": {"agree": 3, "disagree": 0}, "on_each_pair's_order": {"agree": 0, "disagree": 0, "too_close_to_tell": 3}, "mean_difference": 0.0, "mean_absolute_difference_as_percent_of_the_mean_size": 0.0, "mean_absolute_difference_in_changes_between_members_as_percent_of_their_mean_size": null}, "LAK against HSE06": {"on_each_member's_sign": {"agree": 3, "disagree": 0}, "on_each_pair's_order": {"agree": 0, "disagree": 0, "too_close_to_tell": 3}, "mean_difference": 0.0, "mean_absolute_difference_as_percent_of_the_mean_size": 0.0, "mean_absolute_difference_in_changes_between_members_as_percent_of_their_mean_size": null}}}, {"quantity": "the change in the gap between the host's band edges, at the undoped lattice, in eV", "methods_and_checks": ["Plane-wave PAW calculations in VASP 6.6.1 (our patched build) of ordered supercells with the undoped lattice, on r²SCAN's structures (with rVV10 in a layered host), with no spin–orbit coupling. Our own script unfolds their bands onto the host's. None of these functionals has the carriers' dynamical screening, which narrows a real doped crystal's gap, and only the hybrid has part of their exchange. The gap's narrowing by carriers missed our check: for Si in β-Ga₂O₃ and Zn in GaAs, HSE06 gave only about 12% of that inferred from measurements, and the meta-GGAs about 5%. For 11 isovalent dopants in tetrahedral hosts and In₂O₃, HSE06's change of gap, with the lattice free, always had the measured sign, and a median error of 0.02 eV, or 18% (15 to 34% in the meta-GGAs). It missed our check on the differences between one host's dopants. The array's shape matters. For 147 dopants in two shapes of cell, scaled to one concentration, r²SCAN's change of gap differed by a median of 0.012 eV (28% of it), and for one in ten by over 0.04 eV, or more than its own size. The edges are the host's own, at Γ and at 0.73 of the way from Γ to X, and each is the mean of any states that the dopant splits, at one k-point of the cell. Its own states, a split-off one or another valley may lie further into the gap."], "members": [{"member": "0.781% of the C sites (1.4×10²¹ cm⁻³)", "HSE06": -0.162, "r²SCAN": -0.105, "TASK": -0.099, "LAK": -0.112}, {"member": "1.56% of the C sites (2.8×10²¹ cm⁻³)", "HSE06": -0.209, "r²SCAN": -0.122, "TASK": -0.119, "LAK": -0.132}, {"member": "3.12% of the C sites (5.5×10²¹ cm⁻³)", "note": "In HSE06, r²SCAN, TASK and LAK its effect on the Fermi level is uncertain.", "HSE06": -0.31, "r²SCAN": -0.136, "TASK": -0.135, "LAK": -0.15}], "agreement": {"margin": 0.01, "all methods": {"on_each_member's_sign": {"agree": 3, "disagree": 0}, "on_each_pair's_order": {"agree": 3, "disagree": 0}}, "r²SCAN against HSE06": {"on_each_member's_sign": {"agree": 3, "disagree": 0}, "on_each_pair's_order": {"agree": 3, "disagree": 0}, "mean_difference": 0.106, "mean_absolute_difference_as_percent_of_the_mean_size": 46.7, "mean_absolute_difference_in_changes_between_members_as_percent_of_their_mean_size": 79.1}, "TASK against HSE06": {"on_each_member's_sign": {"agree": 3, "disagree": 0}, "on_each_pair's_order": {"agree": 3, "disagree": 0}, "mean_difference": 0.109, "mean_absolute_difference_as_percent_of_the_mean_size": 48.2, "mean_absolute_difference_in_changes_between_members_as_percent_of_their_mean_size": 75.7}, "LAK against HSE06": {"on_each_member's_sign": {"agree": 3, "disagree": 0}, "on_each_pair's_order": {"agree": 3, "disagree": 0}, "mean_difference": 0.0957, "mean_absolute_difference_as_percent_of_the_mean_size": 42.1, "mean_absolute_difference_in_changes_between_members_as_percent_of_their_mean_size": 74.3}}}, {"quantity": "the change in the gap once the lattice is free, in eV", "methods_and_checks": ["Plane-wave PAW calculations in VASP 6.6.1 (our patched build) of ordered supercells with the undoped lattice, on r²SCAN's structures (with rVV10 in a layered host), with no spin–orbit coupling. Our own script unfolds their bands onto the host's. None of these functionals has the carriers' dynamical screening, which narrows a real doped crystal's gap, and only the hybrid has part of their exchange. The gap's narrowing by carriers missed our check: for Si in β-Ga₂O₃ and Zn in GaAs, HSE06 gave only about 12% of that inferred from measurements, and the meta-GGAs about 5%. For 11 isovalent dopants in tetrahedral hosts and In₂O₃, HSE06's change of gap, with the lattice free, always had the measured sign, and a median error of 0.02 eV, or 18% (15 to 34% in the meta-GGAs). It missed our check on the differences between one host's dopants. The array's shape matters. For 147 dopants in two shapes of cell, scaled to one concentration, r²SCAN's change of gap differed by a median of 0.012 eV (28% of it), and for one in ten by over 0.04 eV, or more than its own size. The edges are the host's own, at Γ and at 0.73 of the way from Γ to X, and each is the mean of any states that the dopant splits, at one k-point of the cell. Its own states, a split-off one or another valley may lie further into the gap. To that is added the undoped host's change of gap, in r²SCAN, under the strain that would free the doped cell."], "members": [{"member": "0.781% of the C sites (1.4×10²¹ cm⁻³)", "HSE06": -0.168, "r²SCAN": -0.11, "TASK": -0.105, "LAK": -0.117}, {"member": "1.56% of the C sites (2.8×10²¹ cm⁻³)", "HSE06": -0.22, "r²SCAN": -0.133, "TASK": -0.13, "LAK": -0.143}, {"member": "3.12% of the C sites (5.5×10²¹ cm⁻³)", "note": "In HSE06, r²SCAN, TASK and LAK its effect on the Fermi level is uncertain.", "HSE06": -0.333, "r²SCAN": -0.159, "TASK": -0.157, "LAK": -0.173}], "agreement": {"margin": 0.01, "all methods": {"on_each_member's_sign": {"agree": 3, "disagree": 0}, "on_each_pair's_order": {"agree": 3, "disagree": 0}}, "r²SCAN against HSE06": {"on_each_member's_sign": {"agree": 3, "disagree": 0}, "on_each_pair's_order": {"agree": 3, "disagree": 0}, "mean_difference": 0.106, "mean_absolute_difference_as_percent_of_the_mean_size": 44.2, "mean_absolute_difference_in_changes_between_members_as_percent_of_their_mean_size": 70.3}, "TASK against HSE06": {"on_each_member's_sign": {"agree": 3, "disagree": 0}, "on_each_pair's_order": {"agree": 3, "disagree": 0}, "mean_difference": 0.11, "mean_absolute_difference_as_percent_of_the_mean_size": 45.6, "mean_absolute_difference_in_changes_between_members_as_percent_of_their_mean_size": 68.5}, "LAK against HSE06": {"on_each_member's_sign": {"agree": 3, "disagree": 0}, "on_each_pair's_order": {"agree": 3, "disagree": 0}, "mean_difference": 0.096, "mean_absolute_difference_as_percent_of_the_mean_size": 39.9, "mean_absolute_difference_in_changes_between_members_as_percent_of_their_mean_size": 66.1}}}, {"quantity": "the Fermi level's depth into the valence band, in eV", "methods_and_checks": ["Plane-wave PAW calculations in VASP 6.6.1 (our patched build) of ordered supercells with the undoped lattice, on r²SCAN's structures (with rVV10 in a layered host), with no spin–orbit coupling. Our own script unfolds their bands onto the host's. The rise of the absorption edge, or of the Fermi level over the valence edge, missed our check: for 10 donors in oxides and GaN, HSE06's was always above the measured one, by a median of 0.24 eV, or 82%, and the meta-GGAs' by 0.23 to 0.29 eV. It had the right order in 39 of the 41 pairs of one lab's samples that differ by over 0.05 eV. Between two shapes of cell, for 120 donors and acceptors in r²SCAN, the dopant's effect on the Fermi level differed by a median of 0.006 eV (2% of its depth), and for one in ten by over 0.04 eV (9%). Its effect on the mass differed by under 4% of the mass for nine in ten."], "members": [{"member": "0.781% of the C sites (1.4×10²¹ cm⁻³)", "HSE06": 0.34, "r²SCAN": 0.325, "TASK": 0.368, "LAK": 0.327}, {"member": "1.56% of the C sites (2.8×10²¹ cm⁻³)", "HSE06": 0.521, "r²SCAN": 0.502, "TASK": 0.566, "LAK": 0.506}, {"member": "3.12% of the C sites (5.5×10²¹ cm⁻³)", "note": "In HSE06, r²SCAN, TASK and LAK its effect on the Fermi level is uncertain.", "HSE06": 0.802, "r²SCAN": 0.756, "TASK": 0.849, "LAK": 0.761}], "agreement": {"margin": 0.03, "all methods": {"on_each_member's_sign": {"agree": 3, "disagree": 0}, "on_each_pair's_order": {"agree": 3, "disagree": 0}}, "r²SCAN against HSE06": {"on_each_member's_sign": {"agree": 3, "disagree": 0}, "on_each_pair's_order": {"agree": 3, "disagree": 0}, "mean_difference": -0.0267, "mean_absolute_difference_as_percent_of_the_mean_size": 4.8, "mean_absolute_difference_in_changes_between_members_as_percent_of_their_mean_size": 6.7}, "TASK against HSE06": {"on_each_member's_sign": {"agree": 3, "disagree": 0}, "on_each_pair's_order": {"agree": 3, "disagree": 0}, "mean_difference": 0.04, "mean_absolute_difference_as_percent_of_the_mean_size": 7.2, "mean_absolute_difference_in_changes_between_members_as_percent_of_their_mean_size": 4.1}, "LAK against HSE06": {"on_each_member's_sign": {"agree": 3, "disagree": 0}, "on_each_pair's_order": {"agree": 3, "disagree": 0}, "mean_difference": -0.023, "mean_absolute_difference_as_percent_of_the_mean_size": 4.1, "mean_absolute_difference_in_changes_between_members_as_percent_of_their_mean_size": 6.1}}}, {"quantity": "the holes' optical mass, in free electron masses", "methods_and_checks": ["Plane-wave PAW calculations in VASP 6.6.1 (our patched build) of ordered supercells with the undoped lattice, on r²SCAN's structures (with rVV10 in a layered host), with no spin–orbit coupling. Our own script unfolds their bands onto the host's. The masses missed our check against measured plasma energies: for 10 pairs of host and dopant, HSE06's median error was 32%, and the meta-GGAs' 19 to 34%. In HSE06, Mo in In₂O₃ got no mass, and counts as a miss. P in Ge was within 1%, Sn in In₂O₃ about 10% too light, C in GaAs 45% too heavy, and Nb in SrTiO₃ 65% too light. Two labs' masses for Al in ZnO themselves differ by a factor of 1.8. Between two shapes of cell, for 120 donors and acceptors in r²SCAN, the dopant's effect on the Fermi level differed by a median of 0.006 eV (2% of its depth), and for one in ten by over 0.04 eV (9%). Its effect on the mass differed by under 4% of the mass for nine in ten."], "members": [{"member": "0.781% of the C sites (1.4×10²¹ cm⁻³)", "HSE06": 0.502, "r²SCAN": 0.51, "TASK": 0.454, "LAK": 0.509}, {"member": "1.56% of the C sites (2.8×10²¹ cm⁻³)", "HSE06": 0.513, "r²SCAN": 0.526, "TASK": 0.471, "LAK": 0.522}, {"member": "3.12% of the C sites (5.5×10²¹ cm⁻³)", "note": "In HSE06, r²SCAN, TASK and LAK its effect on the Fermi level is uncertain.", "HSE06": 0.541, "r²SCAN": 0.565, "TASK": 0.51, "LAK": 0.56}], "agreement": {"margin": 0.04, "all methods": {"on_each_member's_sign": {"agree": 3, "disagree": 0}, "on_each_pair's_order": {"agree": 0, "disagree": 0, "too_close_to_tell": 3}}, "r²SCAN against HSE06": {"on_each_member's_sign": {"agree": 3, "disagree": 0}, "on_each_pair's_order": {"agree": 0, "disagree": 0, "too_close_to_tell": 3}, "mean_difference": 0.015, "mean_absolute_difference_as_percent_of_the_mean_size": 2.9, "mean_absolute_difference_in_changes_between_members_as_percent_of_their_mean_size": null}, "TASK against HSE06": {"on_each_member's_sign": {"agree": 3, "disagree": 0}, "on_each_pair's_order": {"agree": 0, "disagree": 0, "too_close_to_tell": 3}, "mean_difference": -0.0403, "mean_absolute_difference_as_percent_of_the_mean_size": 7.8, "mean_absolute_difference_in_changes_between_members_as_percent_of_their_mean_size": null}, "LAK against HSE06": {"on_each_member's_sign": {"agree": 3, "disagree": 0}, "on_each_pair's_order": {"agree": 0, "disagree": 0, "too_close_to_tell": 3}, "mean_difference": 0.0117, "mean_absolute_difference_as_percent_of_the_mean_size": 2.2, "mean_absolute_difference_in_changes_between_members_as_percent_of_their_mean_size": null}}}, {"quantity": "the holes' optical mass over that of the undoped host's rigid bands with as many, less one, in %", "methods_and_checks": ["Plane-wave PAW calculations in VASP 6.6.1 (our patched build) of ordered supercells with the undoped lattice, on r²SCAN's structures (with rVV10 in a layered host), with no spin–orbit coupling. Our own script unfolds their bands onto the host's. Between two shapes of cell, for 120 donors and acceptors in r²SCAN, the dopant's effect on the Fermi level differed by a median of 0.006 eV (2% of its depth), and for one in ten by over 0.04 eV (9%). Its effect on the mass differed by under 4% of the mass for nine in ten."], "members": [{"member": "0.781% of the C sites (1.4×10²¹ cm⁻³)", "HSE06": 2.0, "r²SCAN": 4.0, "TASK": 3.0, "LAK": 4.0}, {"member": "1.56% of the C sites (2.8×10²¹ cm⁻³)", "HSE06": 0.0, "r²SCAN": 2.0, "TASK": 2.0, "LAK": 2.0}, {"member": "3.12% of the C sites (5.5×10²¹ cm⁻³)", "note": "In HSE06, r²SCAN, TASK and LAK its effect on the Fermi level is uncertain.", "HSE06": -1.0, "r²SCAN": 3.0, "TASK": 3.0, "LAK": 3.0}], "agreement": {"margin": 8.0, "all methods": {"on_each_member's_sign": {"agree": 0, "disagree": 0, "too_close_to_tell": 3}, "on_each_pair's_order": {"agree": 0, "disagree": 0, "too_close_to_tell": 3}}, "r²SCAN against HSE06": {"on_each_member's_sign": {"agree": 0, "disagree": 0, "too_close_to_tell": 3}, "on_each_pair's_order": {"agree": 0, "disagree": 0, "too_close_to_tell": 3}, "mean_difference": 2.67, "mean_absolute_difference_as_percent_of_the_mean_size": null, "mean_absolute_difference_in_changes_between_members_as_percent_of_their_mean_size": null}, "TASK against HSE06": {"on_each_member's_sign": {"agree": 0, "disagree": 0, "too_close_to_tell": 3}, "on_each_pair's_order": {"agree": 0, "disagree": 0, "too_close_to_tell": 3}, "mean_difference": 2.33, "mean_absolute_difference_as_percent_of_the_mean_size": null, "mean_absolute_difference_in_changes_between_members_as_percent_of_their_mean_size": null}, "LAK against HSE06": {"on_each_member's_sign": {"agree": 0, "disagree": 0, "too_close_to_tell": 3}, "on_each_pair's_order": {"agree": 0, "disagree": 0, "too_close_to_tell": 3}, "mean_difference": 2.67, "mean_absolute_difference_as_percent_of_the_mean_size": null, "mean_absolute_difference_in_changes_between_members_as_percent_of_their_mean_size": null}}}, {"quantity": "the lattice's mean linear strain over the dopants' density, in Å³", "methods_and_checks": ["r²SCAN in VASP 6.6.1 (our patched build): the stress of an ordered supercell, relaxed at the undoped lattice, over the host's stiffness. Against measured lattices, for 17 dopants in Si, Ge, diamond, GaAs, GaSb and two oxides, the median error in the strain over the dopants' density was 0.25 Å³, or 9%, with every sign right, which passed our check. In those oxides, Nb's in SrTiO₃ was 1% too large, and Sn's in In₂O₃ 37% too small. It has no layered host."], "members": [{"member": "0.781% of the C sites (1.4×10²¹ cm⁻³)", "r²SCAN": 0.58}, {"member": "1.56% of the C sites (2.8×10²¹ cm⁻³)", "r²SCAN": 0.58}, {"member": "3.12% of the C sites (5.5×10²¹ cm⁻³)", "note": "In HSE06, r²SCAN, TASK and LAK its effect on the Fermi level is uncertain.", "r²SCAN": 0.58}]}]}